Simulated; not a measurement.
{"fragment": "CH3CHCH3", "formula": "C3H7", "face": "CoSi(100)", "about": "Part of a network of reactions for the thermal atomic layer deposition of CoSi on itself. The slab was cut from the crystal at rev-vdW-DF2's lattice (a = 4.419 Å), and is 7.5 Å thick, with its lowest 50% of atoms held and Co and Si outermost. In rev-vdW-DF2 it had the lowest surface energy, by only 1 to 3%, of 29 endings of 6 low-index faces that aren't polar, each in its smallest cell, at chemical potentials midway between those of the film's equilibria with its two neighbouring solids. In rev-vdW-DF2's tests of this slab with Cl, CO and an adatom, a finer k-mesh than the energies' moved an energy of adsorption by up to 0.008 eV (0.5%), a wider cell (where the site was the same) by 0.005 eV (0.3%), and more held layers by 0.01 eV (0.7%), where the percentages are of those energies' mean size. The clean slab has no moment in rev-vdW-DF2, but r²SCAN+rVV10 has a magnetic state that is 20 meV an atom lower, which isn't used.", "method": "Plane-wave PAW DFT. rev-vdW-DF2 made the structures and vibrations, from starts that learned potentials proposed, and r²SCAN+rVV10, optB88-vdW and RPBE are single points on those structures. optB88-vdW is close kin to rev-vdW-DF2, so their agreement shows little, and RPBE has no dispersion, so it binds large fragments too weakly. A star marks what is adsorbed. Each fragment is alone in its cell on a clean face, where a film that grows is crowded and rough. Energies are electronic, with no zero-point energy unless they say so. The slab is Co48Si48, with its lowest 48 atoms held, in a cell of 1.17 nm² by 25 Å, with a dipole correction. Its k-mesh is 2×2 shifted for structures and 3×3 for energies, which are extrapolated from a Gaussian smearing of 0.2 eV. Each energy had a search for lower electronic states. rev-vdW-DF2's also tested for a magnet, and the other methods have spin only where it found one. Free molecules and solids were relaxed in rev-vdW-DF2 too, in cells and meshes of their own, and each method has one cutoff for them and the slab. Atoms count as bonded within 1.22 times the sum of their covalent radii plus 0.1 Å, and hollows of different stacking aren't told apart. Wavenumbers are with the slab held still, so by the reduced mass the stretch of a bond to one of its atoms is too low, by up to about half where that atom is much the lighter.", "search": "The learned potential PET-MAD relaxed 112 starts, which were made by docking it at random sites. It then tried 64 changes to the lowest. Another learned potential relaxed 144 more starts. DFT relaxed 5 of the proposed structures.", "known_errors": ["Against 9 binding energies of H, O and small molecules on Ru, Rh and Ir, derived from measurements, the mean absolute error was 0.33 eV (29% of the mean size) in rev-vdW-DF2, 0.49 (43%) in r²SCAN+rVV10, 0.33 (29%) in optB88-vdW and 0.29 (25%) in RPBE. In rev-vdW-DF2, all of them were too strong. RPBE's error is mostly that of NH₃ and two alkanes, which it binds too weakly or not at all. In rev-vdW-DF2, 7 differences between them of over 0.2 eV (0.61 on average) were 25% off, and 100% had the right sign. So rev-vdW-DF2 missed our pass mark (0.2 eV and 25%, with differences under 50% off and 85% right in sign). Trends between faces are barely tested. No measured case had a halogen, a precursor or a large ligand, or was on Mo or a compound.", "A random 75 early fragments were searched again, about three times as hard and from another seed. In rev-vdW-DF2 that found a state over 0.1 eV lower (3% of a mean formation energy) in 6 of them, by at most 0.8 eV. The larger ones among them had had about 50 to 65 starts on PET-MAD, where later ones have 112."], "first_starts_that_became_something_else_on_PET-MAD": {"CH3CHCH2* + H*": 3}, "formation_energy_eV": {"reaction": "3 CH4(g) → CH3CHCH3* + 2.5 H2(g)", "rev-vdW-DF2": 1.31, "r²SCAN+rVV10": 1.41, "optB88-vdW": 1.29, "RPBE": 2.38, "range": "1.09 eV, 68% of their mean size (0.12 eV without RPBE)", "signs": "agree"}, "in_rev-vdW-DF2": {"bonded": "C to 1 Si; H to 1 Co", "bonds_to_the_slab_Å": {"C5–Si(s)": [1.96], "H6–Co(s)": [1.83]}, "own_bonds_Å": {"C1–C5": 1.53, "C5–H6": 1.16, "C5–C7": 1.53}, "bader_charge_e": -0.6, "bader_charges_e": {"C1": 0.03, "C5": -0.59, "C7": 0.03}, "work_function_eV": {"clean": 4.79, "with_it": 4.48}, "d_band_centre_of_the_bonded_atoms_when_clean_eV": -1.05, "largest_move_of_a_slab_atom_Å": 0.13, "poses_and_their_eV_above_it_on_the_structures_mesh": [["C to 1 Si; H to 1 Co", 0.0], ["C to 1 Si", 0.02], ["C to 1 Co and 1 Si; H to 1 Co", 0.05], ["C to 1 Co", 0.32]], "structure_Å": "C1 0.00 0.00 2.61; H2 0.40 -1.00 2.83; H3 -0.27 0.48 3.56; H4 -0.92 -0.13 2.02; C5 1.04 0.83 1.87; H6 0.57 1.88 1.75; C7 2.29 1.07 2.73; H8 2.77 0.11 2.97; H9 2.02 1.56 3.68; H10 3.03 1.70 2.22; Si(s) 1.59 0.14 0.12; Co(s) 0.52 2.30 -0.03"}, "run_times": ["a search for a fragment's poses with the learned potential PET-MAD (106 atoms): 419 s on 16 vCPUs (AMD EPYC).", "relaxations with a learned potential, and not DFT (106 atoms): 19 s on one shared H100.", "rev-vdW-DF2 relaxation of a slab, 6 runs (96 to 106 atoms): 26 to 431 s each on 16 vCPUs (AMD EPYC, Intel Xeon).", "rev-vdW-DF2 single point on a slab, with a search for lower electronic states, 3 runs (96 to 106 atoms): 18 to 423 s each on 16 vCPUs (AMD EPYC).", "r²SCAN+rVV10 single point on a slab, with a search for lower electronic states, 2 runs (96 to 106 atoms): 173 to 187 s each on 16 vCPUs (AMD EPYC).", "optB88-vdW single point on a slab, with a search for lower electronic states, 2 runs (96 to 106 atoms): 42 to 80 s each on 16 vCPUs (AMD EPYC, Intel Xeon).", "RPBE single point on a slab, with a search for lower electronic states, 2 runs (96 to 106 atoms): 36 to 48 s each on 16 vCPUs (AMD EPYC, Intel Xeon).", "rev-vdW-DF2 force constants of an adsorbate by finite differences in the DFT code, 2 runs (106 atoms): 486 to 740 s each on 16 vCPUs (AMD EPYC)."]}